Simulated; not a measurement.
{"formula": "Y2PdPt4Ga3", "space_group": "P-4m2", "property": "plasma frequency and Fermi velocity", "method": {"name": "r²SCAN", "program": "The DFT code and BoltzTraP2 26.3.1", "known_error": "In our tests on 28 metals, its plasma frequencies missed the measured ones by 13% in the median and were mostly too high, most of all in the magnets Fe and FeSn, at 1.7 and 2.6 times the measured."}, "notes": ["BoltzTraP2 interpolated the bands from 288 irreducible k-points. The sums over the Fermi surface are at 300 K, without spin–orbit coupling. The plasma frequency is Drude's, unscreened. All electrons are taken to have one mean free path λ, which isn't calculated. Correlations that make electrons heavier are left out."], "structure": {"cell": {"a": 4.006, "c": 11.41}, "sites": [["Y", "2g", 0, 0.5, 0.2447], ["Pd", "1a", 0, 0, 0], ["Pt", "1c", 0.5, 0.5, 0.5], ["Pt", "1d", 0, 0, 0.5], ["Pt", "2g", 0, 0.5, 0.8437], ["Ga", "1b", 0.5, 0.5, 0], ["Ga", "2g", 0, 0.5, 0.6309]], "relaxed_in": "r²SCAN", "starting_structure": "a calculated one from the Alexandria database"}, "values": {"plasma_frequency_eV": 4.0, "rms_fermi_velocity_1e5_m_per_s": 5.5, "resistivity_times_mean_free_path_1e-16_ohm_m2": 17.9, "lowest_plasma_frequency_eV": 3.16, "highest_plasma_frequency_eV": 4.35, "resistivity_times_mean_free_path_along_best_axis_1e-16_ohm_m2": 15.1, "resistivity_times_mean_free_path_along_worst_axis_1e-16_ohm_m2": 28.7}, "ground_state": {"method": "r²SCAN", "program": "dft", "energy_above_hull_meV_per_atom": 71, "magnetic_order": "none"}, "notes_on_the_results": {"notes": ["The plasma frequency is 4.35 eV in the ab plane and 3.16 along c, with a root mean square of 4.00. On their own k-mesh, these sums have 0.37 states per eV and atom at the Fermi level.", "The resistivity times λ is 15.1 × 10⁻¹⁶ Ω m² in the ab plane and 28.7 along c, with a harmonic mean of 17.9."]}, "run_times": {"this_property": ["r²SCAN single point with band energies (10 atoms, 256 k-points, bands at 50 k-points): 36 s on 4 vCPUs (Intel Xeon).", "r²SCAN single point with band energies, 4 runs (10 atoms, 256 k-points): from 19 s (bands at 115 k-points) to 50 s (bands at 320 k-points) on 16 vCPUs (Intel Xeon), summing to 2.2 min.", "BoltzTraP2, band interpolation and Boltzmann transport, 3 runs (10 atoms, 8 bands): from 4 s (288 irreducible k-points) to 5 s (115 irreducible k-points) on 4 vCPUs (AMD EPYC), summing to 14 s.", "Together these used 39 vCPU-minutes."]}}